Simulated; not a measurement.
{"series": "Hyperfine couplings: pairs of H in oxygen vacancies in amorphous In–Zn oxide (In:Zn = 1:5)", "what_changes": "the site", "about": "These values are gathered from the members' own records, and the series may have further members that aren't given here. A pair of members is compared in the methods that have both. The methods disagree on it if two put it in opposite orders, each by more than any stated margin, and it's otherwise too close to tell if one is within that margin. Signs are counted likewise. A percentage is null where the mean size is within the margin. Agreement between methods doesn't show that they're right.", "quantities": [{"quantity": "¹H's isotropic coupling at an H that isn't a hydroxyl's at charge +1 (with a neutral H atom or a hole on O), in MHz", "methods_and_checks": ["Plane-wave PAW DFT in VASP 6.6.1, with the potentials In_d, Ga_d_GW, Zn, O and H, at 450 eV, in a periodic amorphous cell of about 72 metal atoms, made self-consistent at the one k-point (¼, ¼, ¼). Each run begins with a rough one in PBEsol, which in a charged cell gives a BRMIX warning, as it starts from neutral atoms. Every run is a single point at a structure that r²SCAN relaxed in our DFT code, in a cell that a learned potential had quenched. A defect's structure is a minimum from a search about one site. It needn't be the lowest there, nor its charge the stable one. The cell has one defect for about 100 O, and a uniform background cancels any charge. Its O are matched to the perfect film's by the least movement, which also names any vacant site, and a distance from the defect is from the nearest of that site and its H. r²SCAN and LAK are meta-GGAs, and HSE06 is a screened hybrid. A hyperfine coupling, as ESR or ENDOR sees it, is between the cell's one unpaired electron and a nucleus, with the atoms at rest, scalar relativity and no spin–orbit coupling. It has an isotropic (Fermi contact) part and a dipolar one, and its principal values include both. The core's polarisation is included for O, and left out for the metals. The nuclear g-factors are 5.586 for ¹H, −0.758 for ¹⁷O, 1.231 for ¹¹⁵In, 1.344 for ⁶⁹Ga and 0.350 for ⁶⁷Zn, from PySCF's table. An atom's spin is that within its own sphere, so the atoms' spins add up to less than one, and H's small sphere holds only about 37% of a neutral H atom's. The spread is the share of the atoms over which the spin lies, by the participation ratio of their spins' sizes. The pattern's standard deviation is that in field of all the ESR lines together, resolved splittings included, from the couplings of all the cell's In, Ga and H, taken as those isotopes, over all directions, at a g of 2 and in a much greater field. It isn't one line's width, and where one nucleus gives most of it, ESR may see separate lines. In, Ga and Zn count as bonded to O within 2.65, 2.35 and 2.5 Å, and to H within 2.45, 2.2 and 2.25, and H to O within 1.3. Such a form is almost never the stable one, and many sites have none. Of about 2,100, 99% lay over the mean of the two neighbouring charges in HSE06, and a neutral H atom by 1.7 to 3.2 eV. In eight small radicals in r²SCAN, each element's largest principal values were on average within 3% of those of PySCF with all electrons. In another, whose spin lies in a p orbital of O, r²SCAN's isotropic part there was 50% too large, and HSE06's 4%. At a Zn with spin in its d shell, the core's term that is left out can exceed the isotropic coupling. In six defects' cells in r²SCAN, four k-points moved the largest isotropic coupling by at most 3%, though in three the gap closed, so a larger cell, which wasn't tried, might not hold the electron so. LAK's and HSE06's values are at r²SCAN's structure, and would differ at their own. No second code has repeated a film. Against the largest principal values at ten nuclei, of interstitial Zn in ZnSe, H in CaF₂, muonium in MgO and the radicals ZnH, GaO and InO, HSE06's median miss was 5%, with eight within 30%, which passes our bars of 15% and three quarters. r²SCAN's was 5%, and LAK's 6%. But the only Ga and In among them, in GaO and InO, were 46 and 68% too small in HSE06, 30 and 44% in r²SCAN, and 10 and 12% in LAK. We found no measured coupling of a vacancy, or in a film."], "members": [{"member": "cell 6, site 120, H 149 (Zn2)", "note": "Its form relaxes to another structure in HSE06, and ionises.", "r²SCAN": 463.0, "LAK": 447.0, "HSE06": 625.0}, {"member": "cell 6, site 120, H 150 (Zn2)", "note": "Its form relaxes to another structure in HSE06, and ionises.", "r²SCAN": 2.0, "LAK": 2.0, "HSE06": 3.0}], "agreement": {"margin": 10.0, "all methods": {"on_each_member's_sign": {"agree": 1, "disagree": 0, "too_close_to_tell": 1}, "on_each_pair's_order": {"agree": 1, "disagree": 0}}, "LAK against r²SCAN": {"on_each_member's_sign": {"agree": 1, "disagree": 0, "too_close_to_tell": 1}, "on_each_pair's_order": {"agree": 1, "disagree": 0}, "mean_difference": -8.0, "mean_absolute_difference_as_percent_of_the_mean_size": 3.4, "mean_absolute_difference_in_changes_between_members_as_percent_of_their_mean_size": 3.5}, "HSE06 against r²SCAN": {"on_each_member's_sign": {"agree": 1, "disagree": 0, "too_close_to_tell": 1}, "on_each_pair's_order": {"agree": 1, "disagree": 0}, "mean_difference": 81.5, "mean_absolute_difference_as_percent_of_the_mean_size": 35.1, "mean_absolute_difference_in_changes_between_members_as_percent_of_their_mean_size": 34.9}}}]}